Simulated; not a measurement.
{"formula": "RbScGeCl6", "space_group": "P312", "property": "effective masses", "method": {"name": "r²SCAN+rVV10 without spin–orbit coupling or phonons, as the bare bands' conductivity masses, averaged over each edge's carriers at 300 K", "program": "The DFT code and BoltzTraP2 26.3.1"}, "notes": ["A carrier's mass is the harmonic mean over directions.", "The distance to the next band is the least at one k-point, among the states within 0.1 eV of the edge.", "A density-of-states mass gives the effective density of states at 300 K, and can lie under the conductivity mass where a band isn't parabolic.", "Values are capped at 50 mₑ. A heavier mass is only rough, and the interpolation's noise can make it far too light.", "Coordinates of k are in the reciprocal axes of the conventional cell.", "The remaining notes are on the crystal's structure and ground state.", "The gap of a halide in r²SCAN+rVV10 is typically 25 to 35% too narrow, by our tests."], "caution": "Some of these results are doubtful; see the notes after them.", "structure": {"cell": {"a": 6.716, "c": 7.004}, "sites": [["Rb", "1a", 0, 0, 0], ["Sc", "1d", "1/3", "2/3", 0.5], ["Ge", "1f", "2/3", "1/3", 0.5], ["Cl", "6l", 0.0175, 0.38, 0.293]], "relaxed_in": "r²SCAN+rVV10", "starting_structure": "a calculated one from the Alexandria database"}, "values": {"electron_mass_mₑ": "over 50", "electron_masses_by_direction_mₑ": {"in the ab plane": "over 50", "along c": "over 50"}, "electron_density_of_states_mass_mₑ": 25, "effective_density_of_conduction_states_at_300_K_per_cm3": 3.2e+21, "conduction_bottom_at": "near k = (0.33, 0.33, 0.11)", "distance_to_the_next_conduction_band_eV": 0.0, "hole_mass_mₑ": 18, "hole_masses_by_direction_mₑ": {"in the ab plane": 15, "along c": 32}, "hole_density_of_states_mass_mₑ": 16, "effective_density_of_valence_states_at_300_K_per_cm3": 1.6e+21, "valence_top_at": "near k = (0.67, −0.33, 0.33)", "distance_to_the_next_valence_band_eV": 1.32}, "ground_state": {"method": "r²SCAN+rVV10", "program": "dft", "energy_above_hull_meV_per_atom": 39, "magnetic_order": "none"}, "notes_on_the_results": {"notes": ["Electrons, whose edge lies at a point near k = (0.33, 0.33, 0.11): 65 mₑ in the ab plane and 61 along c, with a harmonic mean of 63. Their density-of-states mass, with all bands and valleys, is 25.2 mₑ. At the edge's own wavevector, the next band lies 0.09 eV higher. Among the states within 0.1 eV of the edge, that vertical distance falls to zero."], "on_the_method": {"known_error": "We have no test on bands as narrow as its electrons' and holes', whose masses depend strongly on the functional, and whose real carriers often hop as small polarons."}}, "run_times": {"this_property": ["r²SCAN+rVV10 single point with band energies, 2 runs (9 atoms, 4×4×4 k-mesh): 6 s (bands at 2 k-points) and 10 s (bands at 34 k-points) on 4 vCPUs (AMD EPYC).", "r²SCAN+rVV10 single point with band energies, 3 runs (9 atoms, 4×4×4 k-mesh): from 13 s (bands at 112 k-points) to 19 s (bands at 320 k-points) on 16 vCPUs (Intel Xeon), summing to 49 s.", "BoltzTraP2, band interpolation and Boltzmann transport (9 atoms, 4 bands, 106 irreducible k-points): 5 s on 4 vCPUs (AMD EPYC).", "Together these used 14 vCPU-minutes."]}}